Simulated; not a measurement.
{"formula": "La2CrO6", "space_group": "C2/c", "property": "phonon spectrum", "method": {"name": "harmonic phonons by finite displacements in r²SCAN", "program": "The DFT code for the forces and phonopy 4.13 for the interpolation, with our own scripts for the force constants and sums", "known_error": "In our tests of r²SCAN on insulators without moments, the highest optical frequency at Γ, without any longitudinal shift, was typically 1.3% from the measured one (91 crystals) and the entropy at 298 K 1.2% (62), with nine in ten within about 6 and 4%, but one soft polar mode was 30% too low."}, "notes": ["The force constants are from frozen waves at 14 distinct wavevectors, on a superlattice that is at least 17 Å across.", "The LO–TO splitting is from Born charges and ε∞ found by perturbation theory with r²SCAN.", "The optical frequencies at Γ are without the shift of the longitudinal modes.", "The sums over the modes are given whether or not the crystal survives to each temperature, and leave out anharmonicity and thermal expansion.", "An instability between the calculated wavevectors could be missed, as could a weak one to a uniform strain.", "The Debye temperature is that of a Debye spectrum with the same mean frequency, and can lie far from the usual one, which rests on the sound waves.", "The dispersion's lines are in the reciprocal axes of the conventional cell, and run from Γ up to the wave that doubles the primitive cell. A point with * is interpolated, which is least sure for the lowest branches, and can make a real mode imaginary. At ζ = 0 the longitudinal modes have their shift for that direction.", "Wavevectors q are in the reciprocal axes of the conventional cell.", "The remaining notes are on the crystal's structure and ground state.", "The gap in r²SCAN is typically 20 to 30% too narrow, by our tests."], "structure": {"cell": {"a": 14.443, "b": 4.403, "c": 8.447, "beta": 107.29}, "sites": [["La", "8f", 0.1697, 0.0077, 0.0847], ["Cr", "4e", 0, 0.4581, 0.25], ["O", "8f", 0.0013, 0.2368, 0.4074], ["O", "8f", 0.0978, 0.3329, 0.7976], ["O", "8f", 0.2437, 0.4791, 0.622]], "relaxed_in": "r²SCAN", "starting_structure": "a measured one from the Crystallography Open Database"}, "values": {"has_imaginary_modes": false, "highest_frequency_cm-1": 991, "optical_frequencies_at_gamma_cm-1": [79, 82, 104, 105, 108, 111, 112, 124, 124, 126, 139, 141, 147, 152, 156, 163, 174, 174, 183, 184, 200, 254, 271, 275, 307, 318, 321, 344, 352, 368, 368, 369, 374, 376, 381, 388, 396, 405, 407, 408, 416, 447, 463, 868, 898, 907, 917, 922, 942, 947, 959], "highest_longitudinal_frequency_at_gamma_cm-1": 990, "frequencies_at_zone_boundary_cm-1": {"q = (1, 0, 0)": [45, 54, 74, 83, 85, 98, 99, 104, 107, 110, 116, 130, 132, 138, 150, 150, 150, 151, 157, 164, 177, 181, 198, 220, 257, 269, 278, 298, 325, 329, 339, 341, 366, 367, 368, 376, 384, 385, 394, 396, 404, 407, 417, 435, 469, 494, 868, 898, 908, 917, 923, 942, 959, 990], "q = (1, 0, 1/2)": [51, 51, 70, 70, 83, 83, 105, 105, 118, 118, 125, 125, 131, 131, 152, 152, 159, 159, 164, 164, 174, 174, 192, 192, 263, 263, 310, 310, 337, 337, 350, 350, 364, 364, 369, 369, 387, 387, 396, 396, 403, 403, 429, 429, 456, 456, 895, 895, 918, 918, 936, 936, 961, 961], "q = (0, 0, 1/2)": [52, 52, 67, 67, 94, 94, 107, 107, 110, 110, 122, 122, 132, 132, 144, 144, 158, 158, 166, 166, 173, 173, 192, 192, 264, 264, 309, 309, 346, 346, 353, 353, 359, 359, 367, 367, 383, 383, 402, 402, 409, 409, 434, 434, 453, 453, 900, 900, 919, 919, 940, 940, 955, 955], "q = (1/2, 1/2, 0)": [62, 80, 90, 94, 100, 100, 102, 104, 110, 119, 127, 129, 132, 139, 150, 151, 155, 162, 175, 175, 186, 196, 199, 202, 257, 258, 269, 272, 309, 316, 323, 325, 337, 353, 374, 376, 385, 385, 397, 399, 415, 421, 450, 484, 500, 502, 893, 896, 920, 921, 926, 935, 942, 968], "q = (1/2, 1/2, 1/2)": [69, 82, 86, 93, 96, 97, 102, 108, 116, 118, 124, 129, 138, 144, 154, 155, 165, 168, 174, 174, 179, 185, 194, 197, 266, 267, 269, 271, 301, 306, 316, 322, 344, 347, 378, 378, 380, 382, 402, 408, 411, 415, 478, 482, 495, 496, 888, 888, 923, 923, 937, 941, 949, 954]}, "dispersion_cm-1": {"(ζ, 0, 0)": {"ζ = 0": [0, 0, 0, 79, 82, 104, 106, 108, 112, 112, 124, 126, 134, 139, 141, 147, 152, 156, 163, 174, 183, 184, 201, 211, 254, 271, 275, 307, 321, 325, 344, 352, 368, 368, 369, 374, 376, 381, 388, 396, 405, 408, 409, 447, 463, 496, 868, 898, 907, 917, 922, 942, 959, 991], "ζ = 1/2": [29, 34, 57, 76, 82, 98, 104, 104, 107, 116, 125, 128, 129, 141, 146, 149, 150, 155, 164, 168, 173, 184, 199, 217, 256, 270, 277, 302, 323, 325, 343, 352, 364, 368, 370, 374, 375, 383, 389, 398, 406, 407, 414, 444, 464, 495, 868, 898, 908, 917, 922, 942, 959, 990], "ζ = 1": [45, 54, 74, 83, 85, 98, 99, 104, 107, 110, 116, 130, 132, 138, 150, 150, 150, 151, 157, 164, 177, 181, 198, 220, 257, 269, 278, 298, 325, 329, 339, 341, 366, 367, 368, 376, 384, 385, 394, 396, 404, 407, 417, 435, 469, 494, 868, 898, 908, 917, 923, 942, 959, 990]}, "(0, ζ, 0)": {"ζ = 0": [0, 0, 0, 79, 86, 104, 105, 111, 112, 122, 123, 124, 126, 139, 141, 147, 152, 157, 163, 174, 174, 183, 184, 201, 271, 275, 297, 307, 318, 344, 347, 367, 368, 368, 374, 376, 381, 382, 396, 405, 407, 408, 416, 447, 454, 469, 868, 907, 911, 922, 942, 947, 959, 963], "ζ = 1/2": [59, 86, 90, 95, 100, 100, 102, 105, 107, 119, 120, 131, 136, 137, 147, 151, 158, 162, 171, 178, 186, 196, 200, 201, 257, 257, 271, 271, 311, 314, 323, 325, 335, 359, 374, 378, 385, 385, 391, 397, 418, 419, 455, 481, 497, 506, 893, 896, 921, 921, 926, 935, 943, 968], "ζ = 1": [45, 54, 74, 83, 85, 98, 99, 104, 107, 110, 116, 130, 132, 138, 150, 150, 150, 151, 157, 164, 177, 181, 198, 220, 257, 269, 278, 298, 325, 329, 339, 341, 366, 367, 368, 376, 384, 385, 394, 396, 404, 407, 417, 435, 469, 494, 868, 898, 908, 917, 923, 942, 959, 990]}, "(0, 0, ζ)": {"ζ = 0": [0, 0, 0, 79, 82, 104, 106, 108, 112, 120, 124, 124, 126, 139, 141, 152, 156, 159, 163, 174, 178, 183, 184, 201, 254, 275, 307, 313, 321, 344, 352, 368, 368, 369, 374, 374, 381, 388, 391, 396, 405, 408, 410, 442, 447, 463, 898, 907, 917, 920, 922, 942, 959, 959], "ζ = 1/4*": [27, 35, 55, 73, 88, 91, 105, 110, 117, 118, 120, 125, 130, 137, 139, 144, 159, 159, 167, 169, 173, 180, 186, 199, 257, 271, 307, 312, 329, 347, 353, 362, 363, 366, 367, 371, 378, 386, 399, 402, 406, 410, 414, 446, 447, 458, 899, 903, 917, 921, 928, 943, 957, 957], "ζ = 1/2": [52, 52, 67, 67, 94, 94, 107, 107, 110, 110, 122, 122, 132, 132, 144, 144, 158, 158, 166, 166, 173, 173, 192, 192, 264, 264, 309, 309, 346, 346, 353, 353, 359, 359, 367, 367, 383, 383, 402, 402, 409, 409, 434, 434, 453, 453, 900, 900, 919, 919, 940, 940, 955, 955]}}, "density_of_states": {"bin_width_cm-1": 50, "percent_of_modes": [1, 10, 17, 16, 0, 7, 9, 13, 6, 6, 0, 0, 0, 0, 0, 0, 0, 4, 9, 3]}, "mean_frequency_cm-1": 346, "mean_frequency_by_element_cm-1": {"La": 132, "Cr": 452, "O": 399}, "debye_temperature_of_the_mean_frequency_K": 663, "widest_gap_cm-1": 362, "branch_groups": [{"branches": 24, "range_cm-1": [0, 220], "kinetic_energy_percent": {"La": 48, "O": 41, "Cr": 11}}, {"branches": 22, "range_cm-1": [248, 506], "kinetic_energy_percent": {"O": 92}}, {"branches": 8, "range_cm-1": [868, 991], "kinetic_energy_percent": {"O": 75, "Cr": 25}}], "zero_point_energy_meV_per_atom": 64.3, "vibrational_free_energy_meV_per_atom": {"50 K": 64, "100 K": 62, "200 K": 50, "298 K": 30, "600 K": -67, "1000 K": -252}, "vibrational_entropy_J_per_K_mol_atoms": {"50 K": 2.0, "100 K": 6.8, "200 K": 15.9, "298 K": 23.0, "600 K": 38.0, "1000 K": 50.0}, "isochoric_heat_capacity_J_per_K_mol_atoms": {"50 K": 4.3, "100 K": 9.9, "200 K": 16.3, "298 K": 19.4, "600 K": 23.0, "1000 K": 24.2}, "isochoric_specific_heat_at_298_K_J_per_g_K": 0.41, "mean_on_site_force_constant_N_per_m": {"La": 175, "Cr": 1004, "O": 214}, "rms_displacement_along_one_axis_at_298_K_Å": {"La": 0.077, "Cr": 0.078, "O": 0.11}, "rms_displacement_along_one_axis_at_0_K_Å": {"La": 0.034, "Cr": 0.039, "O": 0.064}, "rms_displacement_by_axis_at_298_K_Å": {"La": {"a": 0.08, "b": 0.075, "c": 0.074}, "Cr": {"a": 0.078, "b": 0.076, "c": 0.079}, "O": {"a": 0.113, "b": 0.114, "c": 0.102}}}, "measured": ["Measured: highest zone-centre phonon 921 cm⁻¹ (powder, Raman)."], "ground_state": {"method": "r²SCAN", "program": "dft", "energy_above_hull_meV_per_atom": 0, "magnetic_order": "none"}, "notes_on_the_results": {"notes": ["The zone's boundary is listed only where a wave doubles the cell. The softest mode there has 85% of its kinetic energy on La and 14% on O, and moves the atoms mostly along b."]}, "run_times": {"this_property": ["r²SCAN single point, 125 runs: from 13 s (18 atoms, 128 k-points) to 94 s (36 atoms, 64 k-points) on 16 vCPUs, summing to 80 min.", "r²SCAN single point, 164 runs (72 atoms, 32 k-points): 30 s to 5.6 min each on 16 vCPUs, summing to 4.4 h.", "r²SCAN DFPT permittivity and Born charges with their ground state (18 atoms, 72 k-points, further k-points of its own for the field's response): 18 s on 16 vCPUs (AMD EPYC).", "phonopy, phonon spectrum and thermal properties from given force constants (18 atoms): 7 s on 4 vCPUs (AMD EPYC).", "phonopy, phonon density of states from given force constants (18 atoms): 3 s on 4 vCPUs (AMD EPYC).", "phonopy, phonon dispersion from given force constants (18 atoms): 1 s on 4 vCPUs (AMD EPYC).", "Together these used 92 vCPU-hours."]}}